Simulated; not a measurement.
{"formula": "C8H24As6BiN2RbS12", "space_group": "R-3", "property": "orbital make-up of the electronic states", "method": {"name": "r²SCAN+rVV10, with Löwdin's projections of the states", "program": "our DFT code", "known_error": "In our tests on 61 crystals, our DFT code and VASP agreed within 0.05 eV on a centre and 1 point on a share nine times in ten, but another choice of orbitals often changes a share by 10 to 60% of itself, and typically moves a centre by 0.1 eV, or by 0.3 for an early metal's d and 0.7 for a metal's p."}, "notes": ["Our DFT code projects the states on free atoms' orbitals, made orthogonal by Löwdin's method, and our own script averages over energy, so counts and shares are approximate.", "A shell's centre is the mean energy of the middle 80% of its filled states, over all its element's atoms, and its marks are the means around their 10% and 90% points. Its count includes its share of the bonds, so a formally empty shell has one too.", "Energies are from the valence-band top, and states are counted down to −12 eV, or −17 for Rb 4p, Bi 6s and As 4s. A shell may have gaps between its marks, so its centre is a mean and needn't be a level. Weight in a distant band can pull a mark far out, and the centre too.", "The shares of the highest filled and the lowest empty state are means over any states that are degenerate with them. Those within 0.3 eV can differ, since a flatter band nearby can outweigh that state.", "The rest of the states lies in shells that aren't named, such as most elements' outer s, or in no orbital, as between the atoms. Most metals' empty p shells aren't projected on, so their neighbours' counts and shares take in part of that weight.", "These states are calculated without spin–orbit coupling, which would split Bi 6p and Rb 4p.", "The remaining notes are on the crystal's structure and ground state.", "Without spin–orbit coupling, the gap in r²SCAN+rVV10 of a compound of Pb, Bi or Po can be far wider than the real one, as it is in PbTe and Bi₂Te₃.", "With spin–orbit coupling a gap in r²SCAN+rVV10 is usually too narrow, so it needn't be nearer the real one than the gap without."], "caution": "Some of these results are doubtful; see the notes after them.", "structure": {"cell": {"a": 9.759, "c": 27.915}, "sites": [["Rb", "3a", 0, 0, 0], ["Bi", "3b", 0, 0, 0.5], ["C", "6c", 0, 0, 0.2565], ["C", "18f", 0.0317, 0.1574, 0.672], ["As", "18f", 0.0467, 0.2174, 0.1395], ["N", "6c", 0, 0, 0.3101], ["H", "18f", 0.0212, 0.1149, 0.2442], ["H", "18f", 0.021, 0.153, 0.6332], ["H", "18f", 0.0522, 0.8154, 0.3108], ["H", "18f", 0.088, 0.5725, 0.3495], ["S", "18f", 0.0202, 0.2462, 0.4412], ["S", "18f", 0.048, 0.2308, 0.903]], "relaxed_in": "r²SCAN+rVV10", "starting_structure": "a calculated one from the Materials Project"}, "values": {"filled_shells": {"Rb 4p": {"electrons_per_atom": 6.0, "centre_eV": -10.81, "lower_mark_eV": -10.9, "upper_mark_eV": -10.7}, "Bi 6s": {"electrons_per_atom": 2.0, "centre_eV": -9.66, "lower_mark_eV": -13.1, "upper_mark_eV": -2.3}, "Bi 6p": {"electrons_per_atom": 1.9, "centre_eV": -3.24, "lower_mark_eV": -5.8, "upper_mark_eV": -1.7}, "C 2p": {"electrons_per_atom": 3.1, "centre_eV": -6.44, "lower_mark_eV": -8.9, "upper_mark_eV": -5.2}, "As 4s": {"electrons_per_atom": 1.8, "centre_eV": -10.15, "lower_mark_eV": -14.9, "upper_mark_eV": -1.9}, "As 4p": {"electrons_per_atom": 2.3, "centre_eV": -3.48, "lower_mark_eV": -5.3, "upper_mark_eV": -1.1}, "N 2p": {"electrons_per_atom": 2.3, "centre_eV": -7.42, "lower_mark_eV": -8.8, "upper_mark_eV": -5.3}, "H 1s": {"electrons_per_atom": 0.6, "centre_eV": -6.49, "lower_mark_eV": -10.2, "upper_mark_eV": -5.3}, "S 3p": {"electrons_per_atom": 4.5, "centre_eV": -2.22, "lower_mark_eV": -5.2, "upper_mark_eV": -0.6}}, "shares_within_0.3_eV_of_the_valence_band_top_percent": {"S 3p": 79, "Bi 6s": 7, "As 4s": 5, "As 4p": 5, "C 2p": 1, "the rest": 3}, "shares_within_0.3_eV_of_the_conduction_band_bottom_percent": {"S 3p": 33, "As 4p": 28, "Bi 6p": 14, "As 4s": 8, "H 1s": 1, "C 2p": 1, "the rest": 16}, "shares_of_the_highest_filled_state_percent": {"S 3p": 79, "Bi 6s": 7, "As 4s": 6, "As 4p": 5, "C 2p": 1, "the rest": 3}, "shares_of_the_lowest_empty_state_percent": {"S 3p": 27, "As 4p": 25, "Bi 6p": 19, "As 4s": 9, "H 1s": 1, "the rest": 18}}, "ground_state": {"method": "r²SCAN+rVV10", "program": "our DFT code", "energy_above_hull_meV_per_atom": 51, "magnetic_order": "none"}, "notes_on_the_results": {"notes": ["What a shell has below the lowest energy that is counted, as in the 2s bands of N, O and F, is left out, so its count can be short. That limit may run through a band here, so the marks and centres of H 1s may depend on it.", "The highest energy at which Rb 4p holds most of the states is −10.68 eV, and the next band begins 0.20 eV above that."]}, "run_times": {"this_property": ["Our DFT code, r²SCAN+rVV10 single point with density of states (54 atoms, 3×3×3 k-mesh, 7×7×7 k-mesh for the density of states): 74 s on 16 vCPUs (AMD EPYC)."]}}